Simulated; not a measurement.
{"film": "amorphous InGaZnO₄", "atoms_in_a_cell": {"In": 24, "Ga": 24, "Zn": 24, "O": 96}, "method": "Plane-wave PAW calculations in our DFT code, on periodic amorphous cells of about 72 metal atoms, which a learned potential quenched and r²SCAN relaxed. The other methods are single points there, and the nuclei are at rest. DD-PBE0 has 1/ε∞ of exact exchange, and HISS is a double range-separated hybrid. DD-RSH-CAM has Thomas and Fermi's range here, counting the d shells, which isn't fitted to ε(q) as the published method's is. In the gaps that share is 0.276 and that range 1.28 Å⁻¹, while for ε∞ DD-PBE0's share is 1.11 over r²SCAN's ε∞ of the cell. The structures are from the one k-point (¼, ¼, ¼), and the levels and masses from a 2×2×2 mesh that includes Γ. Permittivities are by perturbation theory, with the field on a shifted 2×2×2 mesh. The middle of the smooth cutoff is at 540 eV, or 510 in the hybrids and 570 in TASK, and the ageing's trials were at 330.", "film's_making": "The film is modelled by 8 cubic, periodic and stoichiometric cells of 168 atoms, with no surface and no hydrogen of their own. A learned potential cooled each from a melt, at 10 K/ps from 1,900 to 700 K, at no pressure. r²SCAN relaxed the cells to zero pressure, though a cube keeps a shear stress of about 1 GPa, and aged them: it put a vacancy (neutral, and +2) or a proton at each O, or a hydride beside each metal atom, relaxed, undid that and relaxed again, and kept any form that was over 0.04 eV lower with no O–O or metal–metal bond. A wider search can still find lower ones. A sputtered or ALD film isn't made so, and its structure may differ.", "definitions": "The gap is from the highest filled level to the lowest empty one. The former is a localised tail state, so it isn't a Tauc gap. An edge's zero is the electrostatic potential within 0.5 Å of the O nuclei, less the free atom's, as a mean. It depends on the PAW datasets, so only changes between films in one method mean anything. Those aren't band offsets, since the zero moves with O's neighbours, as a core level does. The mass is the mean of three at the conduction band's minimum, with no carriers. The ions' part is harmonic and at fixed strain, and one soft mode can raise it greatly, so a film's is its cells' median. A metal atom is bonded to each O within 2.65 Å for In, 2.4 for Ga and 2.5 for Zn. The number of atoms that a state is spread over is the inverse of the sum of their shares' squares. Bragg strength is the mean of the three largest |⟨exp(ik·r)⟩|², and crystal-like atoms are counted by Steinhardt's q₆, each for the more ordered of the cations and the anions. A cell that passed 0.35 or 25% was dropped.", "known_errors": "In one cell of InGaZnO₄, Γ alone gave gaps within 0.05 eV (1.1%) of this mesh's in r²SCAN, TASK, HSE06, PBE0, DD-RSH-CAM and G₀W₀, and finer meshes raised r²SCAN's ε∞ by 0.4%. G₀W₀'s gap there, at Γ, was 21% wider from HSE06 than from r²SCAN. Before any ageing, eight cells of InGaZnO₄ that were three times as large had mean gaps at Γ 11 ± 4% narrower in r²SCAN and 7 ± 2% in HSE06 than eight of this size (with standard errors). So the gap isn't converged in size, probably since a larger cell holds a deeper tail state. In r²SCAN those cells were 1.3 ± 0.8% denser, and their mean bonds 0.1 to 0.2% longer. For ten cells drawn at random across the films, r²SCAN in VASP (at 600 eV, with its own PAW datasets) gave gaps at Γ 1.2 to 2.7% narrower than our DFT code's, and pressures of 0.8 to 1.1 GPa, which our DFT code's stiffnesses turn into 0.8 to 1.2% more volume. With harder datasets, at 750 eV and Γ alone, one of them had −0.6 GPa.", "lab_check": "Against measured films, r²SCAN's densities of InGaZnO₄, In₂O₃ and Ga₂O₃ were 2.3% off and the peaks of six bond lengths 0.9% (root mean squares), within our bars of 5 and 2%. Ten measured gaps, of eight compositions from In:Ga:Zn 1:0:1 to Ga₂O₃, were compared with the nearest of ours. On average HSE06's were 21% too narrow, which misses our bar of 15%, r²SCAN's 56%, TASK's 25% and those of G₀W₀ on r²SCAN 6%, while HISS's were 8% too wide, DD-PBE0's 9% and DD-RSH-CAM's 34%. A measured gap is an extrapolated onset, which leaves out the tail states that set these. HSE06's changes with composition were off by 18% of the measured changes (0.14 eV), within our bar of 50%. With no bar set, for InGaZnO₄ and Ga₂O₃ the root of DD-PBE0's ε∞ was 3 to 5% under the refractive index at 620 to 980 nm, and that ε∞ with the ions' part was 1 and 10% over the static permittivity. The masses and edges weren't checked.", "cell": 2, "structure_in_r²SCAN": {"cube's_side_Å": 12.9318, "positions_Å": ["In 6.563 0.033 12.593", "In 0.684 0.143 8.943", "In 2.273 3.508 10.626", "In 1.281 9.426 9.629", "In 7.857 8.420 7.250", "In 5.303 3.744 7.985", "In 7.178 12.312 8.845", "In 2.099 0.275 11.855", "In 5.605 10.210 1.157", "In 8.397 1.506 2.803", "In 11.167 6.561 3.972", "In 6.389 7.161 0.373", "In 4.064 7.780 11.105", "In 6.430 3.179 4.837", "In 5.295 0.144 2.904", "In 8.024 8.983 3.551", "In 7.767 3.510 0.147", "In 8.730 5.461 2.544", "In 4.813 0.590 6.650", "In 12.108 3.235 8.306", "In 4.276 8.894 8.065", "In 10.377 5.672 7.134", "In 11.007 3.256 1.524", "In 2.311 2.760 7.315", "Ga 7.652 5.794 5.577", "Ga 9.406 11.106 6.391", "Ga 1.507 4.988 3.373", "Ga 12.167 2.216 11.641", "Ga 5.337 4.598 11.009", "Ga 6.921 9.116 10.358", "Ga 10.024 3.355 5.155", "Ga 1.404 2.991 0.866", "Ga 0.206 10.825 1.020", "Ga 5.443 8.221 5.366", "Ga 10.079 4.266 10.917", "Ga 2.002 0.247 4.971", "Ga 4.450 0.702 9.732", "Ga 0.871 5.418 5.984", "Ga 2.923 7.408 3.877", "Ga 12.667 8.173 6.718", "Ga 12.917 2.353 3.839", "Ga 3.295 5.474 0.706", "Ga 1.043 6.438 11.666", "Ga 0.552 7.512 1.619", "Ga 3.648 10.488 3.935", "Ga 8.681 11.577 1.565", "Ga 4.294 2.351 12.796", "Ga 10.245 0.336 8.914", "Zn 11.741 8.914 11.741", "Zn 10.435 8.619 1.748", "Zn 2.823 5.831 8.645", "Zn 10.866 11.656 3.464", "Zn 2.681 12.821 1.755", "Zn 7.748 5.897 9.282", "Zn 9.531 0.814 12.359", "Zn 5.334 5.403 3.090", "Zn 8.080 1.236 6.646", "Zn 11.110 6.062 0.385", "Zn 10.762 9.809 8.722", "Zn 1.582 10.702 6.577", "Zn 11.999 11.911 11.213", "Zn 6.477 11.039 5.591", "Zn 3.287 2.610 3.968", "Zn 12.807 6.683 9.115", "Zn 4.245 5.557 5.727", "Zn 12.117 12.860 6.231", "Zn 9.234 7.634 11.397", "Zn 9.283 10.902 11.145", "Zn 2.741 9.101 0.221", "Zn 4.111 10.845 10.914", "Zn 7.518 2.342 9.994", "Zn 0.384 9.605 3.805", "O 4.065 11.307 2.302", "O 0.722 3.234 12.102", "O 4.595 8.626 0.183", "O 6.032 9.503 6.934", "O 4.942 5.846 1.327", "O 11.883 10.658 12.644", "O 3.404 4.561 7.233", "O 12.407 8.684 8.458", "O 8.602 11.852 12.678", "O 6.309 0.762 10.457", "O 8.212 10.379 5.008", "O 1.289 5.385 10.150", "O 3.097 0.777 3.376", "O 10.500 3.551 6.901", "O 0.018 2.641 1.988", "O 7.746 10.711 9.941", "O 8.933 3.357 2.006", "O 1.509 3.311 4.234", "O 6.850 11.822 1.914", "O 3.589 1.773 11.114", "O 0.259 9.560 5.703", "O 8.402 6.210 7.312", "O 7.788 5.572 0.691", "O 2.619 11.471 5.080", "O 5.890 3.271 12.176", "O 0.134 6.265 0.337", "O 0.210 7.868 10.831", "O 10.552 7.837 0.006", "O 3.074 12.369 10.204", "O 9.626 9.373 7.154", "O 2.306 4.293 1.816", "O 11.121 2.742 3.848", "O 4.002 4.460 9.745", "O 2.667 6.798 12.473", "O 8.738 3.010 11.291", "O 7.294 7.783 9.141", "O 7.814 12.218 6.811", "O 10.212 9.309 10.556", "O 0.577 3.811 6.822", "O 0.883 6.732 7.252", "O 7.122 5.050 3.840", "O 1.070 9.153 1.008", "O 10.700 11.964 5.347", "O 6.686 4.184 9.526", "O 5.415 12.528 4.954", "O 0.139 11.211 9.739", "O 3.069 1.516 5.853", "O 5.403 11.292 12.282", "O 7.255 7.617 5.252", "O 1.632 11.877 0.483", "O 11.316 7.144 5.983", "O 0.261 0.727 4.617", "O 4.109 1.950 8.338", "O 3.434 4.041 12.433", "O 4.343 7.405 6.601", "O 6.819 8.657 1.898", "O 12.866 5.418 4.342", "O 9.492 5.186 4.950", "O 3.066 7.566 9.298", "O 8.521 2.262 5.006", "O 10.279 11.644 8.085", "O 9.638 12.875 2.487", "O 7.942 1.398 0.499", "O 4.691 7.008 4.039", "O 12.584 11.050 2.748", "O 0.184 0.656 11.076", "O 10.261 12.763 10.715", "O 9.556 10.187 2.396", "O 2.653 9.563 11.263", "O 11.769 1.054 8.076", "O 6.269 2.140 6.700", "O 10.851 5.331 2.226", "O 5.157 12.409 8.365", "O 10.824 4.362 12.591", "O 4.545 3.969 4.232", "O 2.384 5.882 4.893", "O 6.168 4.859 6.317", "O 5.576 6.351 11.433", "O 8.552 1.169 8.651", "O 1.983 6.683 2.437", "O 5.021 0.948 0.828", "O 2.383 9.120 3.758", "O 5.119 9.359 10.008", "O 11.269 2.965 10.214", "O 1.019 12.592 6.941", "O 6.425 1.851 3.228", "O 11.546 5.304 8.769", "O 9.263 5.869 10.512", "O 2.519 1.565 0.595", "O 9.386 7.443 3.087", "O 11.121 1.640 0.092", "O 5.266 9.757 4.361", "O 7.535 8.438 11.950", "O 1.240 2.309 9.070", "O 12.185 8.089 2.811", "O 2.528 9.998 8.047"], "greatest_shear_stress_from_being_held_cubic_GPa": 1.2}, "network_in_r²SCAN": {"percent_of_atoms_by_their_number_of_bonds": {"In": {"5": 50, "6": 50}, "Ga": {"4": 71, "5": 29}, "Zn": {"4": 88, "5": 8, "6": 4}, "O": {"3": 52, "4": 47, "5": 1}}, "bonds'_quartiles_Å": {"In–O": [2.102, 2.159, 2.234], "Ga–O": [1.84, 1.865, 1.91], "Zn–O": [1.937, 1.986, 2.069]}, "percent_of_linked_polyhedra_that_share": {"a corner": 80, "an edge": 20, "a face": 1}, "radius_of_a_cell's_widest_void_to_the_nuclei_Å": 2.6, "Bragg_strength": 0.16, "percent_of_crystal-like_atoms": 1, "mean_Bader_charges_e": {"In": 1.94, "Ga": 1.94, "Zn": 1.32, "O": -1.3}}, "edge_states_in_HSE06": {"highest_filled": {"atoms_that_it_is_spread_over": 9, "percent_on": {"In": 2, "Ga": 2, "Zn": 11, "O": 86}}, "lowest_empty": {"atoms_that_it_is_spread_over": 149, "percent_on": {"In": 23, "Ga": 12, "Zn": 14, "O": 51}}}, "warnings_on_these_values": ["permittivities: soft_polar_mode"], "values": {"gap, in eV": {"r²SCAN": 1.43, "TASK": 2.43, "HSE06": 2.58, "HISS": 3.49, "DD-PBE0": 3.53, "DD-RSH-CAM": 4.31, "G₀W₀ on r²SCAN": 3.03}, "valence edge against a reference at the O atoms, in eV": {"r²SCAN": -10.18, "TASK": -10.69, "HSE06": -11.03, "HISS": -12.04, "DD-PBE0": -11.63, "DD-RSH-CAM": -12.44}, "conduction edge against a reference at the O atoms, in eV": {"r²SCAN": -8.74, "TASK": -8.26, "HSE06": -8.45, "HISS": -8.55, "DD-PBE0": -8.1, "DD-RSH-CAM": -8.13}, "electron's effective mass, in m₀": {"r²SCAN": 0.239, "TASK": 0.298, "HSE06": 0.265}, "optical permittivity ε∞": {"r²SCAN": 3.98, "DD-PBE0": 3.57}, "ions' part of the static permittivity": {"r²SCAN": 10.8}, "density, in g/cm³": {"r²SCAN": 5.78}, "mean In–O bond, in Å": {"r²SCAN": 2.177}, "mean Ga–O bond, in Å": {"r²SCAN": 1.885}, "mean Zn–O bond, in Å": {"r²SCAN": 2.012}, "mean number of bonds of In": {"r²SCAN": 5.5}, "mean number of bonds of Ga": {"r²SCAN": 4.29}, "mean number of bonds of Zn": {"r²SCAN": 4.17}, "mean number of bonds of O": {"r²SCAN": 3.49}}, "ageing_in_r²SCAN": {"trials": 449, "of_which_lowered_the_cell": 1, "lower_forms_taken": 1, "each_cell's_fall_in_energy_eV": [0.11], "like_trials_afterwards_at_random_sites": 24, "falls_of_over_0.04_eV_in_those": []}, "note_on_the_runs": "A run of the ageing, or of its test, holds dozens to hundreds of relaxations, of which only the longest gives the steps and atoms below. A figure in a warning there is one run's.", "run_times": ["anneals by molecular dynamics, and relaxations with a learned potential, and not DFT, 7 runs (168 atoms): 95 to 1,214 s each on one shared H100.", "r²SCAN relaxation of the atoms and the volume, in our DFT code, 2 runs (168 atoms): 10 to 14 s each on one H200.", "r²SCAN relaxations that age the cell, in our DFT code, 2 runs (167 to 169 atoms): 715 to 1,212 s each on one H200.", "permittivities by perturbation theory, in r²SCAN and then DD-PBE0, in our DFT code (168 atoms): 177 s on one H200.", "single points in r²SCAN, TASK, HSE06, HISS, DD-PBE0, DD-RSH-CAM, with the search for lower states, in our DFT code (168 atoms): 181 s on one H200.", "G₀W₀ on r²SCAN, in our DFT code (168 atoms): 44 s on one H200.", "effective masses by perturbation theory, in r²SCAN, TASK and HSE06, in our DFT code (168 atoms): 27 s on one H200.", "r²SCAN relaxations that test the cell's ageing, in our DFT code (167 atoms): 118 s on one H200."]}